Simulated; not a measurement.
{"formula": "MnNi4", "space_group": "I4/m", "property": "relaxed structure and formation energy", "method": {"name": "r²SCAN", "program": "dft", "known_error": "On magnetic metals in our tests, it missed measured formation enthalpies by 0.08 eV per atom and volumes by 2% on average. Its competing phases and elements may have used one too. Put on one zero, their energies agreed within 0.13 meV per atom in nine of ten, but about one magnetic run in fifty ended in another state."}, "notes": ["A learned potential took the relaxation's first steps, and DFT finished it. No distortion of lower symmetry was looked for, except any that an order of spins or orbitals brings, so the crystal may be unstable against one.", "The hull is built from a list of measured and predicted phases of these elements, in the same method. Most of those were relaxed by a learned potential and then loosely by DFT, which in a few left the potential's cell as it was.", "In our tests the cohesive energies of 22 transition metals missed by 0.4 eV per atom on average, and a compound carries its elements' errors in proportion.", "The states at the Fermi level are averaged over about 0.1 eV.", "The formation energy is relative to antiferromagnetic δ-Mn (lower in r²SCAN than its usual form) and ferromagnetic fcc Ni.", "Our list of phases has no other structure of this formula, so none was compared.", "r²SCAN can give a metal moments that are too large, or that the real one lacks, and can choose the wrong order."], "values": {"formation_energy_eV_per_atom": -0.109, "energy_above_hull_meV_per_atom": 54, "cohesive_energy_eV_per_atom": 4.48, "band_gap_eV": 0.0, "states_at_fermi_level_per_eV_per_atom": 0.73, "unenhanced_sommerfeld_coefficient_mJ_per_K2_per_mol_of_atoms": 1.73, "density_g_per_cm3": 8.66, "volume_Å3_per_atom": 11.11, "magnetic_order": "ferromagnetic", "kind_of_order_is_decided_in_this_method": true, "net_moment_μB_per_formula_unit": 6.47, "dimensions_of_bonding": 3, "is_polar": false, "nearest_neighbours_Å": {"Ni–Ni": 2.44, "Mn–Ni": 2.5}, "neighbours": {"Mn": "12 Ni (4 at 2.50 and 8 at 2.52 Å) [cuboctahedron]", "Ni": "9 Ni at 2.44 to 2.54 Å and 3 Mn (1 at 2.50 and 2 at 2.52 Å) [cuboctahedron]"}, "shortest_distances_of_other_pairs_Å": {"Mn–Mn": 3.55}, "lowest_mixture_of_other_formulas": [{"formula": "MnNi3", "space_group": "Pm-3m", "share_of_atoms": 0.8, "formation_energy_eV_per_atom": -0.203, "structure_is_from": "the Materials Project"}, {"formula": "Ni", "share_of_atoms": 0.2}], "energy_above_that_mixture_meV_per_atom": 54}, "measured": ["Measured on Ni0.8Mn0.2 (alloy): saturation moment per atom 0.43 μB (96 K, at elevated temperature, not extrapolated to 0 K, magnetization)."], "structure": {"cell": {"a": 5.593, "c": 3.552}, "sites": [["Mn", "2a", 0, 0, 0], ["Ni", "8h", 0.195, 0.4027, 0]], "relaxed_in": "r²SCAN", "before_relaxation": {"source": "a calculated one from the Alexandria database", "space_group": "I4/m", "cell": {"a": 5.62, "c": 3.584}, "sites": [["Mn", "2a", 0, 0, 0], ["Ni", "8h", 0.1964, 0.4018, 0]]}}, "notes_on_the_results": {"notes": ["The relaxed crystal is itself among the listed phases, one from Alexandria."]}, "run_times": {"relaxation_and_ground_state": ["The learned potential PET-OMat, first guess at the structure, which DFT may not use (5 atoms): 8 s on 4 vCPUs (AMD EPYC).", "r²SCAN single point, 5 runs (spin-polarised): from 7 s (5 atoms, 160 k-points) to 22 s (5 atoms, 2,048 k-points) on 4 vCPUs, summing to 70 s.", "r²SCAN single point, 5 runs (spin-polarised, light settings): from 8 s (10 atoms, 384 k-points) to 57 s (20 atoms, 384 k-points) on 16 vCPUs (AMD EPYC), summing to 1.7 min.", "r²SCAN relaxation, 2 runs (spin-polarised, 6 steps): 10 s (5 atoms, 768 k-points) and 19 s (10 atoms, 384 k-points) on 16 vCPUs.", "r²SCAN single point (5 atoms, 768 k-points, spin-polarised, light settings): 2.4 min on 4 vCPUs (AMD EPYC).", "r²SCAN single point (10 atoms, 960 k-points, spin-polarised): 1.7 min on 16 vCPUs (AMD EPYC).", "r²SCAN single point with band energies (5 atoms, 2,048 k-points, bands at 537 k-points, spin-polarised): 19 s on 16 vCPUs (AMD EPYC).", "Together these used 81 vCPU-minutes."]}}